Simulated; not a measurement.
{"formula": "BaSn4Te5", "space_group": "Immm", "property": "effective masses", "method": {"name": "r²SCAN+rVV10 without spin–orbit coupling or phonons, as the bare bands' conductivity masses, averaged over each edge's carriers at 300 K", "program": "The DFT code and BoltzTraP2 26.3.1", "known_error": "In our tests against HSE06 with spin–orbit coupling, r²SCAN's mean masses were 8% off for the electrons of 12 semiconductors and 13% off for the holes of nine, which were mostly too light."}, "notes": ["A carrier's mass is the harmonic mean over directions.", "The distance to the next band is the least at one k-point, among the states within 0.1 eV of the edge.", "Spin–orbit coupling on its heavy atoms can change the masses markedly.", "Coordinates of k are in the reciprocal axes of the conventional cell.", "The remaining notes are on the crystal's structure and ground state.", "Without spin–orbit coupling, a narrow gap in r²SCAN+rVV10 of a compound of Sb, Te, Hg or Tl can be too wide as well as too narrow.", "With spin–orbit coupling a gap in r²SCAN+rVV10 is usually too narrow, so it needn't be nearer the real one than the gap without."], "values": {"electron_mass_mₑ": 0.14, "electron_masses_by_direction_mₑ": {"along b": 0.054, "along a": 0.58, "along c": 1.0}, "electron_density_of_states_mass_mₑ": 0.67, "effective_density_of_conduction_states_at_300_K_per_cm3": 1.4e+19, "conduction_bottom_at": "zone-boundary point k = (0.5, 0.5, 0)", "distance_to_the_next_conduction_band_eV": 0.08, "hole_mass_mₑ": 0.13, "hole_masses_by_direction_mₑ": {"along b": 0.087, "along a": 0.13, "along c": 0.25}, "hole_density_of_states_mass_mₑ": 0.22, "effective_density_of_valence_states_at_300_K_per_cm3": 2.6e+18, "valence_top_at": "near k = (0, 0.45, 0)", "distance_to_the_next_valence_band_eV": 0.53}, "structure": {"cell": {"a": 4.562, "b": 6.501, "c": 23.077}, "sites": [["Ba", "2a", 0, 0, 0], ["Sn", "4i", 0, 0, 0.2038], ["Sn", "4i", 0, 0, 0.3976], ["Te", "2d", 0.5, 0, 0.5], ["Te", "4j", 0.5, 0, 0.1108], ["Te", "4j", 0.5, 0, 0.3025]], "relaxed_in": "r²SCAN+rVV10", "starting_structure": "a calculated one from the Alexandria database"}, "ground_state": {"method": "r²SCAN+rVV10", "program": "dft", "energy_above_hull_meV_per_atom": 51, "magnetic_order": "none"}, "run_times": {"this_property": ["r²SCAN+rVV10 single point with band energies, 6 runs (10 atoms, 60 k-points): from 8 s (bands at 40 k-points) to 23 s (bands at 320 k-points) on 16 vCPUs (AMD EPYC), summing to 99 s.", "BoltzTraP2, band interpolation and Boltzmann transport (10 atoms, 6 bands, 725 irreducible k-points): 15 s on 4 vCPUs (AMD EPYC).", "Together these used 27 vCPU-minutes."]}}